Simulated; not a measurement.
{"formula": "BaAu3Ga", "space_group": "P4/nmm", "property": "Bader charges", "method": {"name": "r²SCAN, with Bader's analysis of the density", "program": "our DFT code", "known_error": "In our tests on over 100 crystals, our DFT code's and VASP's mean charges of an element differed by 0.01 e in the median, and by about 0.3 e at most, in perchlorates, where our DFT code's match a calculation with all the electrons."}, "notes": ["A Bader charge is not an oxidation state: in a salt it's usually smaller, and in an alloy it also counts how the atoms share the space.", "Our own script averages the atoms' charges, and gives any maximum of the density on a bond between two like atoms of a non-metal or metalloid to those atoms.", "Electrons between the atoms, as in an electride, count as an atom's unless the density has a maximum there.", "The values leave out spin–orbit coupling."], "structure": {"origin_choice": 2, "cell": {"a": 6.741, "c": 5.218}, "sites": [["Ba", "2a", 0.75, 0.25, 0], ["Au", "2c", 0.25, 0.25, 0.185], ["Au", "4e", 0, 0, 0.5], ["Ga", "2c", 0.25, 0.25, 0.7071]], "relaxed_in": "r²SCAN", "starting_structure": "a calculated one, made by putting other elements into a structure from the Materials Project or the Crystallography Open Database and relaxing it with the learned potential PET-OMat"}, "values": {"mean_charges_e": {"Ba": 1.41, "Au": -0.62, "Ga": 0.46}, "mean_basin_volumes_Å3": {"Ba": 25.7, "Au": 25.9, "Ga": 15.0}}, "ground_state": {"method": "r²SCAN", "program": "our DFT code", "energy_above_hull_meV_per_atom": 0, "magnetic_order": "none"}, "run_times": {"this_property": ["Our DFT code, r²SCAN single point with Bader charges (10 atoms, 360 k-points): 48 s on 4 vCPUs (Intel Xeon)."]}}